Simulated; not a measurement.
{"formula": "RuGa2", "space_group": "Fddd", "property": "relaxed structure and ground state", "method": {"name": "BEEF-vdW", "program": "VASP 6.6.1", "in_general": "The crystal is relaxed with density functional theory in VASP, a plane-wave PAW code, using BEEF-vdW, a nonlocal van der Waals functional that was trained on molecules, solids and surfaces, with spin. DFT starts from a learned potential's guess (PET-MAD or PET-OMat) where that lies near the starting structure, and from the starting structure too where the guess goes far. A few collinear magnetic orders are tried wherever a moment survives, and the relaxation keeps the starting symmetry unless such an order lowers it. All this is at 0 K, for perfectly ordered crystals, without zero-point energy, spin–orbit coupling or a Hubbard U. VASP gives the energies, forces and stresses, and our own optimiser moves the atoms and the cell, with the stress corrected for the finite cutoff."}, "structure": {"origin_choice": 2, "cell": {"a": 4.811, "b": 8.307, "c": 8.8}, "sites": [["Ru", "8a", 0.125, 0.125, 0.125], ["Ga", "16f", 0.125, 0.4551, 0.125]], "relaxed_in": "BEEF-vdW", "starting_structure": "a calculated one from the Materials Project", "before_relaxation": {"space_group": "Fddd", "origin_choice": 2, "cell": {"a": 4.727, "b": 8.189, "c": 8.69}, "sites": [["Ru", "8a", 0.125, 0.125, 0.125], ["Ga", "16f", 0.125, 0.4559, 0.125]]}}, "values": {"volume_Å3_per_atom": 14.65, "density_g_per_cm3": 9.09, "formation_energy_eV_per_atom": -0.367, "band_gap_eV": 0.06, "least_direct_gap_eV": 0.73, "magnetic_order": "none"}, "notes_on_the_results": {"notes": ["Relaxed RuGa₂: space group Fddd, 6 atoms in the primitive cell, 14.65 Å³ per atom, 9.09 g/cm³", "Neighbours: Ru has 10 Ga (4 at 2.59, 2 at 2.74 and 4 at 2.79 Å). Ga has 5 Ru (2 at 2.59, 1 at 2.74 and 2 at 2.79 Å) and 5 Ga (2 at 2.62, 2 at 2.75 and 1 at 2.82 Å). The shortest Ru–Ru distance is 3.26 Å.", "Formation energy: −0.367 eV per atom, from hcp Ru (space group P6_3/mmc) and α-Ga (space group Cmce).", "Magnetism: no moments. No lower state came from starting with parallel spins.", "Band gap (BEEF-vdW): 0.06 eV, indirect, from Γ to a point near k = (0.67, 0, 0). The least direct gap is 0.73 eV, at a point near k = (0, 0.01, 0.54). Here k is in the reciprocal axes of the conventional cell."]}, "run_times": {"this_calculation": ["VASP, BEEF-vdW single point, 4 runs (6 atoms): from 34 s (63 k-points, spin-polarised, light settings) to 2.0 min (256 k-points, spin-polarised, light settings) on 16 vCPUs, summing to 4.7 min.", "The learned potential PET-OMat, finite-difference Hessian to precondition DFT's relaxation, 2 runs (6 atoms): 8 to 10 s each on 4 vCPUs (AMD EPYC).", "VASP, BEEF-vdW relaxation, 2 runs (6 atoms, 3 steps): 83 s (5×5×5 k-mesh) and 2.3 min (240 k-points) on 16 vCPUs.", "VASP, BEEF-vdW single point with band energies (6 atoms, 500 k-points, bands at 294 k-points): 3.5 min on 16 vCPUs (AMD EPYC).", "Together these used 3.2 vCPU-hours."]}}